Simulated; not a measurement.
{"formula": "Ag2ZnSnS4", "space_group": "I-4", "property": "surface energy and band edges", "of": {"face": "(1 1 0)", "terminations": ["half a plane of S, with AgSn at 0.13 Å beneath it as cut", "half a plane of S, with S at 1.84 Å and AgZn at 1.93 Å beneath it as cut"]}, "method": {"name": "r²SCAN on a slab", "program": "dft"}, "notes": ["The cut leaves half of one plane on each side, and a face that ends in a whole plane can have very different values.", "The cut breaks 6.7 Ag–S (2.55 to 2.56 Å), 3.4 Sn–S (2.42 Å) and 1.1 Zn–S (2.34 Å) bonds per nm², for the two new faces together.", "The slab's two sides differ, so its energy and stress are their means, and any pair of numbers is in the order of the terminations.", "The slab is bare and stoichiometric. A learned potential (PET-OMat) chose its cut.", "The values leave out spin–orbit coupling.", "The remaining notes are on the crystal's structure and ground state.", "r²SCAN puts Cu's and Ag's filled d levels too high, so such a compound's gap is typically 0.6 to 1.1 eV too narrow, and can close."], "caution": "Some of these results are doubtful; see the notes after them.", "structure": {"cell": {"a": 5.818, "c": 10.861}, "sites": [["Ag", "2a", 0, 0, 0], ["Ag", "2c", 0, 0.5, 0.25], ["Zn", "2b", 0, 0, 0.5], ["Sn", "2d", 0, 0.5, 0.75], ["S", "8g", 0.2238, 0.2448, 0.6213]], "relaxed_in": "r²SCAN", "starting_structure": "a calculated one from the Alexandria database", "slab": {"atoms": 80, "thickness_A": 20.6, "surface_cell": {"a": 6.81, "b": 13.48, "gamma": 103.4}}}, "values": {"mean_surface_energy_J_per_m2": null, "ionisation_energy_eV": null, "electron_affinity_eV": null}, "ground_state": {"method": "r²SCAN", "program": "dft", "energy_above_hull_meV_per_atom": 0, "magnetic_order": "none"}, "notes_on_the_results": {"notes": ["As cut, the slab has an electric field inside, from a polar cut or from charge that passes between its sides, and it wasn't relaxed. Another termination of this face needn't have one. Such a field tilts a slab's levels, and makes its energy depend on its thickness. So its figures are unreliable, and none is given as a value."], "on_the_method": {"known_error": "None applies, since it gives no value."}}, "run_times": {"this_property": ["The learned potential PET-OMat, first guess at the structure, which DFT may not use (8 atoms): 7 s on 4 vCPUs (AMD EPYC).", "The learned potential PET-OMat, screening and relaxations of candidate slabs, 5 runs (at most 128 atoms): from 51 s (1 face) to 3.2 min (14 faces) on 16 vCPUs, summing to 7.8 min.", "r²SCAN single point, 31 runs: from 21 s (16 atoms, 112 k-points) to 12 min (80 atoms, 40 k-points, cell with vacuum) on 16 vCPUs, summing to 64 min.", "r²SCAN single point, 5 runs: from 27 s (8 atoms, 225 k-points) to 65 s (48 atoms, 4 k-points, cell with vacuum) on 4 vCPUs (Intel Xeon), summing to 3.4 min.", "r²SCAN relaxation in a fixed cell, 4 runs (cell with vacuum): from 42 s (48 atoms, 9 k-points, 6 steps) to 91 s (48 atoms, 12 k-points, 7 steps) on 16 vCPUs, summing to 4.2 min.", "r²SCAN single point with band energies, 2 runs (cell with vacuum): 44 s (48 atoms, 15 k-points, bands at 22 k-points) and 2.7 min (64 atoms, 16 k-points, bands at 20 k-points) on 16 vCPUs.", "r²SCAN single point with band energies, 2 runs (8 atoms, bands at 1 k-point): 9 s (75 k-points) and 11 s (5×5×5 k-mesh) on 4 vCPUs (Intel Xeon).", "HSE06 single point with band energies (8 atoms, 75 k-points, bands at 1 k-point): 18 s on 16 vCPUs (Intel Xeon).", "HSE06 single point, 2 runs (cell with vacuum): 74 s (48 atoms, 4 k-points) and 2.1 min (32 atoms, 6 k-points) on 16 vCPUs.", "Together these used 23 vCPU-hours.", "These runs were for 8 cuts of its faces together."]}}